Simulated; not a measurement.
{"formula": "Ca6As2PCl3", "space_group": "C2/m", "property": "spin–orbit splittings at the band edges", "method": {"name": "r²SCAN with spin–orbit coupling", "program": "dft", "known_error": "In our tests on 11 semiconductors with no atom heavier than tellurium, r²SCAN's split-off energies were typically 5% under the measured ones (in Carrier and Wei, arXiv:cond-mat/0403409), while its gaps are usually too narrow, and its spin splittings have had only one test against measurement (Sakano et al., arXiv:1205.3005)."}, "notes": ["The bands, and so the gap, were made self-consistent with spin–orbit coupling, with no atom moved.", "The crystal has an inversion, which with time reversal keeps every level twofold, so no band's spins are split.", "Coordinates of k are in the reciprocal axes of the conventional cell.", "The remaining notes are on the crystal's structure and ground state.", "The gap in r²SCAN+rVV10 is typically 20 to 30% too narrow, by our tests."], "values": {"r²SCAN_gap_without_the_coupling_eV": 1.67, "r²SCAN_gap_with_the_coupling_eV": 1.61, "valence_top_at": "Γ", "conduction_bottom_at": "zone-boundary point k = (0.5, 0.5, −0.5)", "valence_spin_splitting_meV": 0, "valence_spin_splitting_coefficient_α_eV_Å": 0, "conduction_spin_splitting_meV": 0, "conduction_spin_splitting_coefficient_α_eV_Å": 0}, "structure": {"cell": {"a": 7.308, "b": 12.663, "c": 7.112, "beta": 109.99}, "sites": [["Ca", "4i", 0.2552, 0, 0.7809], ["Ca", "8j", 0.2371, 0.1639, 0.2197], ["As", "4g", 0, 0.3331, 0], ["P", "2a", 0, 0, 0], ["Cl", "2d", 0, 0.5, 0.5], ["Cl", "4h", 0, 0.1641, 0.5]], "relaxed_in": "r²SCAN+rVV10", "starting_structure": "a calculated one from the Alexandria database"}, "ground_state": {"method": "r²SCAN+rVV10", "program": "dft", "energy_above_hull_meV_per_atom": 29, "magnetic_order": "none"}, "notes_on_the_results": {"notes": ["Without the coupling, neither edge is a threefold level that lies clear of the other bands, so no split-off energy is given."]}, "run_times": {"this_property": ["r²SCAN single point, 2 runs (12 atoms): 7 s (36 k-points) and 19 s (135 k-points) on 4 vCPUs (AMD EPYC).", "r²SCAN single point with band energies (12 atoms, 36 k-points, bands at 79 k-points): 22 s on 16 vCPUs (Intel Xeon).", "r²SCAN single point with band energies, 2 runs (12 atoms, 36 k-points): 7 s (bands at 11 k-points) and 10 s (bands at 33 k-points) on 4 vCPUs (AMD EPYC).", "r²SCAN+SOC single point with band energies (12 atoms, 36 k-points, with a search for the band edges over many further k-points): 23 s on 16 vCPUs (Intel Xeon).", "Together these used 15 vCPU-minutes."]}}